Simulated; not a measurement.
{"formula": "Cs2AgYbCl6", "space_group": "Fm-3m", "property": "effective masses", "method": {"name": "r²SCAN+rVV10 without spin–orbit coupling or phonons, as the bare bands' conductivity masses, averaged over each edge's carriers at 300 K", "program": "The DFT code and BoltzTraP2 26.3.1"}, "notes": ["The distance to the next band is the least at one k-point, among the states within 0.1 eV of the edge.", "The masses are averaged over magnetic domains.", "Spin–orbit coupling on its heavy atoms can change the masses markedly.", "The moments are held in their order, which a real crystal may have lost at 300 K. Another order, even of nearly the same energy, can halve or double a heavy mass.", "The remaining notes are on the crystal's structure and ground state.", "r²SCAN binds trivalent Yb too weakly, by about 0.6 eV for each Yb atom beyond its usual error, and divalent YbCl₂ by 0.4, in our tests against measurement. It also puts Yb's filled 4f levels too high, which narrows the gap of a compound of divalent Yb or closes it.", "Beside the open 4f shell of trivalent Ce, Eu or Yb, the gap in r²SCAN+rVV10 usually opens at the 4f levels, and was 4 to 8 times too narrow in our tests on five oxides.", "r²SCAN+rVV10 can choose the wrong magnetic order, or give one to a crystal that really has none."], "caution": "Some of these results are doubtful; see the notes after them.", "structure": {"cell": {"a": 10.536}, "sites": [["Cs", "8c", 0.25, 0.25, 0.25], ["Ag", "4a", 0, 0, 0], ["Yb", "4b", 0.5, 0.5, 0.5], ["Cl", "24e", 0.2541, 0, 0]], "relaxed_in": "r²SCAN+rVV10", "starting_structure": "a guess, made by putting other elements into another crystal's structure, and relaxing or resizing it with learned potentials"}, "values": {"electron_mass_mₑ": 6.9, "electron_density_of_states_mass_mₑ": 5.6, "effective_density_of_conduction_states_at_300_K_per_cm3": 3.3e+20, "distance_to_the_next_conduction_band_of_its_spin_eV": 4.21, "hole_mass_mₑ": 1.1, "hole_density_of_states_mass_mₑ": 5.7, "effective_density_of_valence_states_at_300_K_per_cm3": 3.4e+20, "distance_to_the_next_valence_band_of_its_spin_eV": 0.0}, "ground_state": {"method": "r²SCAN+rVV10", "program": "dft", "energy_above_hull_meV_per_atom": 0, "magnetic_order": "antiferromagnetic"}, "notes_on_the_results": {"notes": ["The gap of these bands, 0.15 eV, is well under HSE06's, 2.59, so their edges may be other states than the real ones, or have other shapes.", "The magnetic cell is twice as large as the crystal's primitive cell. That folds the bands, so the next band can be the same one, brought from another wavevector.", "The remaining notes are on the crystal's structure and ground state.", "A distortion to a lower symmetry strains the crystal by up to 0.4% and shifts atoms by up to 0.02 Å, which is averaged out in the structure that is given."], "on_the_method": {"known_error": "We have no test on magnets or on bands as narrow as its electrons', whose masses depend strongly on the functional, and whose real carriers often hop as small polarons."}}, "run_times": {"this_property": ["r²SCAN+rVV10 single point with band energies, 6 runs (20 atoms, 64 k-points, spin-polarised): from 30 s (bands at 16 k-points) to 3.0 min (bands at 320 k-points) on 16 vCPUs, summing to 11 min.", "BoltzTraP2, band interpolation and Boltzmann transport (20 atoms, 10 bands, 610 irreducible k-points): 9 s on 4 vCPUs (AMD EPYC).", "Together these used 2.9 vCPU-hours."]}}